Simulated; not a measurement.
{"material": "amorphous B₄₅Zn₂₂Al₁₇Ca₁₆ oxide", "nominal_atomic_percent": {"Al": 7.36, "B": 19.48, "Ca": 6.93, "O": 56.71, "Zn": 9.52}, "how_its_cells_were_made": "The learned potential PET-MAD-S 1.6 cooled 6 melts of about 100 atoms (starting temperature 2600 to 3400 K) at 71 to 94 K/ps, with its pressure corrected to DFT's, to 45% of their starting temperature, and then to 300 K in a few ps. VASP, in r²SCAN+rVV10 without spin, then relaxed each glass's atoms and volume at 0 K. Springs kept the hot anions from pairing. So fast a quench leaves more disorder than a real glass has, and the composition may really crystallise or unmix.", "cell": "Number 6 of 6. One cell's values scatter about the glass's.", "atoms_in_the_cell": {"Al": 7, "B": 19, "Ca": 7, "O": 56, "Zn": 10}, "structure": {"method": "A learned potential's quench, last relaxed in r²SCAN+rVV10 by our DFT code.", "cubic_cell_side_angstrom": 10.567, "positions_angstrom": {"Al": [[1.06, 2.37, 6.81], [7.04, 7.08, 0.24], [0.32, 4.66, 1.68], [1.98, 8.59, 6.75], [6.47, 9.93, 1.97], [9.22, 0.91, 5.81], [1.15, 5.59, 6.37]], "B": [[8.69, 0.68, 3.23], [2.55, 3.24, 2.9], [9.18, 5.58, 7.08], [5.62, 2.91, 9.47], [5.06, 10.52, 3.76], [0.41, 7.49, 1.17], [4.27, 7.03, 0.35], [5.86, 5.13, 5.36], [3.2, 7.12, 2.67], [2.14, 3.09, 0.39], [9.51, 6.44, 4.93], [8.12, 4.77, 1.91], [5.93, 9.97, 9.64], [8.54, 5.28, 9.31], [4.67, 9.54, 7.65], [6.89, 8.63, 7.87], [3.46, 3.84, 9.04], [3.04, 5.11, 4.27], [9.7, 0.86, 8.52]], "Ca": [[1.47, 6.95, 9.29], [2.36, 0.43, 8.8], [7.99, 3.64, 4.27], [4.13, 2.6, 5.36], [5.35, 4.65, 1.88], [6.56, 7.77, 5.1], [7.82, 1.95, 0.49]], "O": [[6.82, 8.96, 9.23], [9.13, 4.34, 10.08], [2.59, 4.74, 5.5], [8.91, 5.41, 5.72], [2.96, 3.05, 1.48], [5.76, 9.32, 3.59], [0.3, 1.69, 8.3], [3.42, 9.46, 7.25], [0.91, 8.98, 8.07], [9.29, 0.11, 7.4], [9.14, 0.87, 9.69], [3.66, 4.12, 3.49], [2.78, 0.38, 0.36], [1.3, 3.99, 2.99], [2.26, 6.87, 6.98], [2.59, 8.31, 2.57], [5.24, 0.73, 2.61], [4.41, 0.35, 4.87], [7.55, 5.96, 1.56], [0.27, 1.57, 5.49], [5.35, 2.82, 0.24], [5.43, 6.5, 10.44], [6.0, 3.81, 5.77], [7.93, 0.29, 2.18], [10.39, 7.79, 2.37], [4.68, 3.42, 8.55], [8.75, 10.54, 4.41], [8.19, 6.54, 9.63], [5.96, 10.51, 0.29], [5.37, 6.11, 6.22], [4.0, 6.56, 1.69], [2.69, 2.88, 9.7], [9.32, 1.91, 3.07], [10.24, 6.32, 7.49], [8.68, 7.33, 4.38], [0.83, 3.45, 0.43], [7.14, 8.39, 1.39], [4.95, 10.38, 8.73], [8.25, 2.31, 5.99], [8.33, 4.91, 7.93], [3.44, 7.84, 10.27], [5.71, 8.81, 7.12], [0.77, 6.16, 0.89], [0.7, 8.42, 0.25], [2.64, 1.66, 6.74], [7.35, 3.65, 2.0], [3.04, 5.1, 8.85], [0.32, 6.42, 4.93], [6.83, 2.59, 8.98], [1.53, 9.28, 5.22], [2.43, 2.01, 3.65], [6.27, 5.5, 4.12], [0.76, 4.04, 7.25], [2.98, 6.42, 3.85], [9.37, 4.77, 2.5], [7.94, 8.16, 7.21]], "Zn": [[9.67, 8.69, 7.73], [2.45, 0.4, 5.11], [0.49, 2.2, 3.65], [1.0, 8.09, 3.86], [8.5, 7.61, 2.51], [7.2, 3.18, 7.25], [2.41, 9.22, 0.84], [4.28, 1.3, 1.0], [3.94, 5.88, 7.33], [10.55, 3.45, 9.14]]}}, "density": {"method": "The volume that VASP's r²SCAN+rVV10 gave after the learned potential's quench.", "known_error": "It was 4% from the measured density (root mean square) in 45 oxide glasses and dense films.", "g_per_cm3": 3.13}, "thermal_conductivity": {"method": "Calculated by the harmonic theory of Allen and Feldman, in r²SCAN+rVV10 without spin, by our plane-wave PAW DFT code. That relaxed the cell's atoms again at its volume, to 0.003 eV/Å, and found its force constants by perturbation theory, at 500 eV and Γ. They were interpolated to 4×4×4 wavevectors, with the long-ranged forces of the Born charges. A mode's diffusivity sums its couplings to the others by the heat flux, and we gave that sum's delta function a Gaussian's standard deviation of 1.4 meV, which is four spacings of the lower half of the modes. The modes have Bose–Einstein statistics, and the structure is frozen at every temperature. Anharmonicity, the long free paths of sound waves, any electrons' heat and a film's interfaces are left out.", "known_error": "It usually reads low, and it failed its check on films. For about 55 bulk oxide glasses at room temperature, it gave a median 0.8 of the measured value, and 0.65 to 1.1 for eight in ten. About a quarter of those were measured as diffusivities, which we multiplied by our own heat capacities. For 19 oxide and nitride films the median was 0.8 too, but that range was 0.5 to 1.6, and it predicted the changes between one laboratory's films no better than assuming none. In–Zn and In–Ga–Zn oxides read 0.45 to 0.75, and no oxide of Hf or Zr could be checked. Other temperatures are nearly unchecked, and the cold values can be much lower still, as Si₃N₄'s was at 100 K.", "at_300_k_w_per_m_k": 0.685, "along_x_y_and_z_at_300_k_w_per_m_k": [0.687, 0.601, 0.765], "by_temperature_w_per_m_k": {"100 K": 0.407, "150 K": 0.526, "200 K": 0.6, "250 K": 0.65, "300 K": 0.685, "400 K": 0.731, "500 K": 0.761, "600 K": 0.781}}, "dielectric_response": {"method": "Perturbation theory in r²SCAN+rVV10 by our DFT code, on a shifted 2×2×2 mesh, with the ions' part from the harmonic modes at Γ. One soft mode can dominate that part in a cell.", "known_error": "These weren't themselves checked against measurements. In 356 oxide cells both constants were a median 2% above those of a method in VASP, whose static constant erred by about 25% against measured oxides. That one was 1.6 to 1.8 times too high for five of nine films with much La or Zr, and only 0.4 to 0.6 of the four highest measured constants, those of Nb₂O₅, SrTa₂O₆, LaLuO₃ and a bismuth borate.", "electronic_dielectric_constant": 2.75, "static_dielectric_constant": 8.31, "mean_born_charges_e": {"Al": 2.69, "B": 2.11, "Ca": 2.38, "O": -1.71, "Zn": 2.02}}, "run_times": ["r²SCAN+rVV10 relaxation, perturbation theory with a field and Allen–Feldman sums in our DFT code (99 atoms): 456 s on 16 vCPUs (AMD EPYC)."]}